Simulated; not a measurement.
{"formula": "Cu(BF4)2", "space_group": "C2/m", "property": "relaxed structure and formation energy", "method": {"name": "r²SCAN+U+rVV10 (U = 3 eV on Cu)", "program": "dft", "known_error": "On oxides, oxysalts and halides of mono- and divalent Cu in our tests, each left out of the fit of its elements' energies, it missed measured formation enthalpies by 0.02 eV per atom on average. Its competing phases and elements may have used any of our builds. Put on one zero, their energies agreed within 0.13 meV per atom in nine of ten, but about one magnetic run in fifty ended in another state."}, "notes": ["A learned potential took the relaxation's first steps, and DFT finished it. No distortion of lower symmetry was looked for, except any that an order of spins or orbitals brings, so the crystal may be unstable against one.", "The hull is built from a list of measured and predicted phases of these elements, in the same method. Most of those were relaxed by a learned potential and then loosely by DFT, which in a few left the potential's cell as it was.", "The energies of the metals with a U, and of O₂, F₂ and Cl₂, each have a shift that is fitted to measured formation enthalpies.", "A label such as F1 counts that element's sites, in the structure's order.", "The formation energy is relative to Cu's fitted energy, α-rhombohedral B and F₂'s fitted energy.", "Our list of phases has no other structure of this formula, so none was compared.", "Its gap is called direct or indirect in the zone of the magnetic cell, which is twice as large as the crystal's primitive cell and folds its bands.", "In our tests on five chlorides and bromides, the gap in r²SCAN with a U was up to 1.5 eV too narrow. We have tested no fluoride, whose gap may be several eV too narrow.", "r²SCAN+U+rVV10 can choose the wrong magnetic order, or give one to a crystal that really has none."], "caution": "Some of these results are doubtful; see the notes after them.", "structure": {"cell": {"a": 9.395, "b": 5.882, "c": 4.593, "beta": 103.74}, "sites": [["Cu", "2a", 0, 0, 0], ["B", "4i", 0.1966, 0, 0.6627], ["F", "4i", 0.1615, 0, 0.3352], ["F", "4i", 0.343, 0, 0.7599], ["F", "8j", 0.1264, 0.189, 0.7567]], "relaxed_in": "r²SCAN+U+rVV10 (U = 3 eV on Cu)", "before_relaxation": {"source": "a calculated one from the Alexandria database", "space_group": "C2/m", "cell": {"a": 9.779, "b": 6.21, "c": 4.667, "beta": 103.58}, "sites": [["Cu", "2a", 0, 0, 0], ["B", "4i", 0.1921, 0, 0.6602], ["F", "4i", 0.1586, 0, 0.3331], ["F", "4i", 0.3341, 0, 0.7538], ["F", "8j", 0.1243, 0.1813, 0.7545]]}}, "values": {"formation_energy_eV_per_atom": -2.679, "energy_above_hull_meV_per_atom": 35, "band_gap_eV": 2.9, "gap_is_direct": false, "least_direct_gap_eV": 2.93, "density_g_per_cm3": 3.19, "volume_Å3_per_atom": 11.21, "magnetic_order": "antiferromagnetic", "kind_of_order_is_decided_in_this_method": false, "net_moment_μB_per_formula_unit": 0.0, "dimensions_of_bonding": 1, "is_polar": false, "nearest_neighbours_Å": {"B–F": 1.34, "Cu–F": 1.89}, "neighbours": {"Cu": "6 F (2 at 1.89 and 4 at 2.13 Å, the nearest two 180° apart)", "B": "4 F (1 at 1.34, 2 at 1.41 and 1 at 1.46 Å)", "F1": "1 B at 1.46 Å and 1 Cu at 1.89 Å (B–F–Cu 141°)", "F2": "1 B at 1.34 Å", "F3": "1 B at 1.41 Å and 1 Cu at 2.13 Å (B–F–Cu 96°)"}, "lowest_mixture_of_other_formulas": [{"formula": "Cu(BF4)F", "space_group": "C2/c", "share_of_atoms": 0.636, "formation_energy_eV_per_atom": -2.555, "structure_is_from": "Alexandria"}, {"formula": "BF3", "space_group": "P2_1/c", "share_of_atoms": 0.364, "formation_energy_eV_per_atom": -2.993, "structure_is_from": "the Materials Project"}], "energy_above_that_mixture_meV_per_atom": 35}, "notes_on_the_results": {"notes": ["The lowest orders that were compared lie within 1 meV per magnetic atom of each other, so in this method the crystal would order only below about 10 K, if at all, unless other pairs of spins couple more strongly.", "Through its 6 F, Cu shares edges with 2 B, and corners with 2 B. Through its 4 F, B shares an edge with 1 Cu, and a corner with 1 Cu.", "The strongest bonds, judged by their lengths, form chains, and the shortest contact between those is F–F at 2.81 Å.", "The magnetic order is undecided, since the lowest states are too close to rank with confidence.", "The gap depends on the order: in r²SCAN+U+rVV10 and on the same k-points, another state, with a net moment of 1.0 μB per formula unit, has a gap that is 0.10 eV narrower.", "Occupations of the d shells' natural orbitals, out of 1 for each spin, with U = 3 eV on Cu: Cu, majority 1.00 × 2, 0.99 × 3 and minority 1.00 × 4, 0.17.", "The electrons with a U may settle in several states, and this is the lowest that a search found in this cell."]}, "run_times": {"relaxation_and_ground_state": ["The learned potential PET-MAD, first guess at the structure, which DFT may not use (11 atoms): 14 s on 4 vCPUs (AMD EPYC).", "r²SCAN+U+rVV10 single point, 7 runs (11 atoms): from 6 s (72 k-points, light settings) to 12 s (84 k-points, spin-polarised, light settings) on 4 vCPUs (AMD EPYC), summing to 71 s.", "r²SCAN+U+rVV10 single point, 7 runs (22 atoms, spin-polarised, light settings): from 6 s (24 k-points) to 9 s (36 k-points) on 16 vCPUs (AMD EPYC), summing to 50 s.", "r²SCAN+U+rVV10 search for the lowest filling of the orbitals, 2 runs (spin-polarised, light settings): 17 s (11 atoms, 30 k-points) and 22 s (22 atoms, 12 k-points) on 4 vCPUs (AMD EPYC).", "r²SCAN+U+rVV10 relaxation, 4 runs (spin-polarised): from 13 s (11 atoms, 324 k-points, 2 steps) to 29 s (22 atoms, 192 k-points, 2 steps) on 16 vCPUs (AMD EPYC), summing to 78 s.", "r²SCAN+U+rVV10 single point with band energies, 2 runs (22 atoms, 192 k-points, spin-polarised): 19 s (bands at 30 k-points) and 38 s (bands at 154 k-points) on 16 vCPUs (AMD EPYC).", "Together these used 58 vCPU-minutes."]}}